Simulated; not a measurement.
{"formula": "C16H13Cl2P", "space_group": "P-1", "property": "relaxed structure and formation energy", "method": {"name": "r²SCAN+rVV10", "program": "dft", "known_error": "On molecular and organic crystals with hydrogen in our tests, none with a Hubbard U, it put 14 formation energies 0.1 eV per atom below their measured enthalpies, and made volumes 5% too small, on average. Its competing phases and elements may have used any of our builds. Put on one zero, their energies agreed within 0.13 meV per atom in nine of ten, but about one magnetic run in fifty ended in another state."}, "notes": ["The hull is built from a list of measured and predicted phases of these elements, in the same method. Most of those were relaxed by a learned potential and then loosely by DFT, which in a few left the potential's cell as it was.", "The formation energy leaves out zero-point energy, which matters with so much hydrogen.", "The cohesive energy is relative to free atoms, and not to free molecules.", "An organic compound can lie far above the hull and still keep, since its bonds change only over high barriers.", "The groups are judged by their atoms' distances, and leave out bonds to metals.", "A label such as C1 counts that element's sites, in the structure's order.", "The formation energy is relative to graphite, H₂ molecules, black P (measured enthalpies usually start from red P or else from white P, which lies higher) and Cl₂ molecules.", "Our list of phases has no other structure of this formula, so none was compared.", "In a crystal of molecules, the gap in r²SCAN+rVV10 was typically 35 to 45% narrower than by G₀W₀ in our tests."], "structure": {"cell": {"a": 7.333, "b": 8.148, "c": 11.912, "alpha": 83.66, "beta": 84.9, "gamma": 85.86}, "sites": [["C", "2i", -0.0212, 0.3826, 0.1907], ["C", "2i", -0.0015, 0.0416, 0.1851], ["C", "2i", 0.0829, 0.8899, 0.7179], ["C", "2i", 0.0928, 0.7175, 0.7165], ["C", "2i", 0.0601, 0.3134, 0.0952], ["C", "2i", 0.0694, 0.1427, 0.0926], ["C", "2i", 0.1533, -0.0043, 0.6246], ["C", "2i", 0.2109, 0.0924, 0.547], ["C", "2i", 0.2514, 0.3771, 0.4657], ["C", "2i", 0.2768, 0.2065, 0.4575], ["C", "2i", 0.2803, 0.6723, 0.3978], ["C", "2i", 0.3157, 0.4928, 0.3794], ["C", "2i", 0.3652, 0.1517, 0.3581], ["C", "2i", 0.4082, 0.4349, 0.2806], ["C", "2i", 0.4288, 0.263, 0.2691], ["C", "2i", 0.4878, 0.804, 0.8377], ["H", "2i", -0.0272, 0.5154, 0.1931], ["H", "2i", 0.0049, 0.9086, 0.1841], ["H", "2i", 0.1574, 0.664, 0.6425], ["H", "2i", 0.118, 0.3925, 0.0235], ["H", "2i", 0.1338, 0.088, 0.0188], ["H", "2i", 0.1795, 0.4194, 0.5419], ["H", "2i", 0.1522, 0.69, 0.4504], ["H", "2i", 0.27, 0.7528, 0.3193], ["H", "2i", 0.3466, 0.7709, 0.8591], ["H", "2i", 0.3824, 0.0203, 0.35], ["H", "2i", 0.3901, 0.7144, 0.442], ["H", "2i", 0.435, 0.2436, 0.0901], ["H", "2i", 0.4893, 0.9385, 0.829], ["P", "2i", 0.4894, 0.4403, 0.8417], ["Cl", "2i", 0.284, 0.7093, 0.105], ["Cl", "2i", 0.3535, 0.2707, 0.7659]], "relaxed_in": "r²SCAN+rVV10", "before_relaxation": {"source": "a measured one from the Crystallography Open Database", "space_group": "P-1", "cell": {"a": 7.714, "b": 8.225, "c": 12.28, "alpha": 81.54, "beta": 82.73, "gamma": 86.61}, "sites": [["C", "2i", 0.0117, 0.3749, 0.1866], ["C", "2i", 0.015, 0.0435, 0.1787], ["C", "2i", 0.0581, 0.8975, 0.726], ["C", "2i", 0.0595, 0.7296, 0.7229], ["C", "2i", 0.0832, 0.3139, 0.0926], ["C", "2i", 0.0852, 0.1486, 0.0882], ["C", "2i", 0.1328, 0.0081, 0.633], ["C", "2i", 0.1966, 0.1018, 0.557], ["C", "2i", 0.2562, 0.3829, 0.4678], ["C", "2i", 0.2728, 0.2146, 0.4652], ["C", "2i", 0.3021, 0.6757, 0.3937], ["C", "2i", 0.3283, 0.4951, 0.3809], ["C", "2i", 0.3635, 0.1575, 0.3728], ["C", "2i", 0.4192, 0.4351, 0.2871], ["C", "2i", 0.4352, 0.264, 0.2828], ["C", "2i", 0.4768, 0.8095, 0.8169], ["H", "2i", 0.0112, 0.4873, 0.1895], ["H", "2i", 0.0171, 0.9312, 0.1754], ["H", "2i", 0.1089, 0.6872, 0.6593], ["H", "2i", 0.1306, 0.3849, 0.0314], ["H", "2i", 0.1339, 0.1072, 0.0242], ["H", "2i", 0.1949, 0.4216, 0.5297], ["H", "2i", 0.2366, 0.6866, 0.4643], ["H", "2i", 0.2393, 0.7318, 0.3356], ["H", "2i", 0.3572, 0.7784, 0.8317], ["H", "2i", 0.3765, 0.0448, 0.3712], ["H", "2i", 0.4139, 0.7232, 0.3894], ["H", "2i", 0.4635, 0.2303, 0.1199], ["H", "2i", 0.4806, 0.9272, 0.8021], ["P", "2i", 0.4762, 0.444, 0.8376], ["Cl", "2i", 0.3245, 0.7177, 0.114], ["Cl", "2i", 0.3267, 0.2893, 0.7738]]}}, "values": {"formation_energy_eV_per_atom": -0.019, "energy_above_hull_meV_per_atom": 199, "cohesive_energy_eV_per_atom": 5.02, "band_gap_eV": 2.18, "gap_is_direct": true, "least_direct_gap_eV": 2.18, "density_g_per_cm3": 1.45, "volume_Å3_per_atom": 10.99, "magnetic_order": "none", "covalent_groups_of_non_metals_per_formula_unit": {"C16H13Cl2P": 1}, "dimensions_of_bonding": 0, "is_polar": false, "nearest_neighbours_Å": {"C–H": 1.08, "C–C": 1.21, "C–P": 1.82, "P–Cl": 2.09}, "neighbours": {"C1, C2, C4, C5, C6, C9 and C13": "1 H at 1.08 to 1.09 Å and 2 C at 1.39 to 1.40 Å (C–C–C 120 to 122°)", "C3 and C10": "3 C at 1.40 to 1.41 Å", "C7 and C8": "2 C (1 at 1.21 and 1 at 1.41 Å) (177 to 179° apart)", "C11 and C16": "3 H at 1.09 Å and 1 C at 1.50 Å", "C12 and C15": "3 C at 1.39 to 1.50 Å", "C14": "2 C at 1.41 and 1.42 Å (120° apart) and 1 P at 1.82 Å", "H1, H2, H3, H4, H5, H6, H7, H8, H9, H10, H11, H12 and H13": "1 C at 1.08 to 1.09 Å", "P": "1 C at 1.82 Å and 2 Cl at 2.09 Å", "Cl1 and Cl2": "1 P at 2.09 Å"}, "lowest_mixture_of_other_formulas": [{"formula": "C4H12PCl", "space_group": "P6_3mc", "share_of_atoms": 0.562, "formation_energy_eV_per_atom": -0.318, "structure_is_by_analogy": true}, {"formula": "C", "share_of_atoms": 0.375}, {"formula": "HCl", "space_group": "Cmc2_1", "share_of_atoms": 0.062, "formation_energy_eV_per_atom": -0.632, "structure_is_from": "the Materials Project"}], "energy_above_that_mixture_meV_per_atom": 199}, "measured": ["Measured at an unlisted temperature: a = 7.714 Å, b = 8.225 Å, c = 12.280 Å, α = 81.54°, β = 82.73° and γ = 86.61° (Inorganic Chemistry, 2009; COD 4303117). The relaxed volume is 7.9% smaller. In the measured cell, the relaxed fractional coordinates put the farthest atom 0.69 Å from its measured place."], "notes_on_the_results": {"notes": ["DFT reaches this structure both by itself and after a learned potential has taken the relaxation's first steps. No distortion of lower symmetry was looked for, except any that an order of spins or orbitals brings, so the crystal may be unstable against one.", "Its volume ends 8% smaller than in the measured structure from which it began. The calculation leaves out thermal and zero-point expansion.", "The strongest bonds, judged by their lengths, form separate C₁₆H₁₃PCl₂ groups, and the shortest contact between those is H–H at 2.28 Å. Between atoms other than H it is C–Cl at 3.40 Å.", "No moments survive from a start with parallel spins.", "The band gap is direct, at the zone-boundary point k = (0.5, 0.5, 0.5). Here k is in the reciprocal axes of the conventional cell."]}, "run_times": {"relaxation_and_ground_state": ["The learned potential PET-MAD, first guess at the structure, which DFT may not use (64 atoms): 67 s on 4 vCPUs (AMD EPYC).", "r²SCAN+rVV10 single point, 2 runs (64 atoms, 18 k-points, spin-polarised): 12 s each on 16 vCPUs (AMD EPYC).", "r²SCAN+rVV10 relaxation, 4 runs (64 atoms): from 15 s (18 k-points, 2 steps) to 35 s (18 k-points, 13 steps) on 16 vCPUs, summing to 91 s.", "r²SCAN+rVV10 single point with band energies, 3 runs (64 atoms, 18 k-points): from 17 s (bands at 15 k-points) to 40 s (bands at 85 k-points) on 16 vCPUs (Intel Xeon), summing to 75 s.", "Together these used 55 vCPU-minutes."]}}